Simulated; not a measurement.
{"formula": "TeO3", "space_group": "P6_322", "property": "lattice thermal conductivity", "of": {"temperature_K": 600}, "method": {"name": "the phonons' Boltzmann equation with three-phonon, four-phonon and isotope scattering, and wave-like tunnelling between branches, on forces from r²SCAN", "program": "The DFT code, phono3py 4.13 and FourPhonon 1.3, with our own scripts for the force constants", "known_error": "In our test of r²SCAN near 300 K on 44 crystals that are bonded in three dimensions, it lay typically 13% above single crystals' measured values and 50% above polycrystals', and one in ten was off by a factor of 2."}, "notes": ["The conductivity is a mean over directions, for the perfect lattice as it is at 0 K, whether or not that survives to this temperature.", "The force constants were fitted to the forces in 108 randomly displaced supercells, with Born charges found by perturbation theory with r²SCAN.", "The strongest bonds set the cubic forces' share, which says little of a loosely held atom.", "The carriers' medians are weighted by the heat that each mode carries, and that of the free path needn't be the product of the other two. These medians follow whichever modes still carry the heat, so more scattering can raise them.", "The carriers' speed along a direction is only its part that way, and the figures that name no direction are of the mean.", "Branches are counted from the lowest at each wavevector.", "The phonons' mesh has 1,331 wavevectors, and a listed mode's share of the heat is that of all its equivalent wavevectors together. The modes nearest Γ also stand for the longer waves that the mesh misses, so their shares, and those of the lowest frequencies, depend on the mesh.", "Tunnelling between branches is in the conductivity, and is left out of the shares of the heat and of the medians.", "Wavevectors q are in the reciprocal axes of the conventional cell.", "The values leave out spin–orbit coupling."], "values": {"conductivity_W_per_m_K": 20, "conductivity_by_axis_W_per_m_K": {"a": 14, "b": 14, "c": 30}, "isotopically_pure_conductivity_W_per_m_K": 20, "conductivity_in_100_nm_grains_W_per_m_K": 12, "conductivity_by_axis_within_one_100_nm_grain_W_per_m_K": {"a": 7.8, "b": 7.8, "c": 21}, "frequency_below_which_heat_is_carried_in_100_nm_grains_cm-1": {"50%": 128, "90%": 269}, "percent_of_heat_by_the_lowest_three_branches_in_100_nm_grains": 81, "lattice_thermal_diffusivity_mm2_per_s": 5.7, "isochoric_heat_capacity_MJ_per_m3_K": 3.43, "heat_carriers": {"median_free_path_nm": 45, "median_speed_km_per_s": 3.8, "median_lifetime_ps": 10, "percent_of_heat_capacity_that_carries_half_the_heat": 1.5}, "heat_carriers_along_the_best_direction": {"median_speed_km_per_s": 3.3, "median_lifetime_ps": 7.3, "percent_of_heat_capacity_that_carries_half_the_heat": 1.7}, "heat_carriers_along_the_worst_direction": {"median_speed_km_per_s": 2.8, "median_lifetime_ps": 18, "percent_of_heat_capacity_that_carries_half_the_heat": 0.42}, "frequency_below_which_heat_is_carried_cm-1": {"50%": 99, "90%": 204}, "percent_of_heat_by_frequency_cm-1": {"0 to 50": 21, "50 to 100": 30, "100 to 150": 26, "150 to 200": 13, "200 to 250": 3, "250 to 300": 4, "over 300": 4}, "percent_of_heat_by_branch": {"1": 30, "2": 27, "3": 32, "4": 2, "5": 1, "6": 1, "7 to 24": 8}, "modes_that_carry_the_most_heat": [{"branch": 3, "at": "q = (1/11, 0, 0)", "equivalent_wavevectors": 6, "frequency_cm-1": 46, "speed_km_per_s": 6.1, "lifetime_ps": 76, "percent_of_heat": 5.8}, {"branch": 1, "at": "q = (1/11, 0, 1/11)", "equivalent_wavevectors": 12, "frequency_cm-1": 38, "speed_km_per_s": 3.6, "lifetime_ps": 92, "percent_of_heat": 4.2}, {"branch": 3, "at": "q = (1/11, 0, 1/11)", "equivalent_wavevectors": 12, "frequency_cm-1": 73, "speed_km_per_s": 7.1, "lifetime_ps": 22, "percent_of_heat": 3.8}, {"branch": 1, "at": "q = (1/11, 0, 0)", "equivalent_wavevectors": 6, "frequency_cm-1": 26, "speed_km_per_s": 3.5, "lifetime_ps": 130, "percent_of_heat": 3.1}, {"branch": 3, "at": "q = (0, 0, 1/11)", "equivalent_wavevectors": 2, "frequency_cm-1": 49, "speed_km_per_s": 7.1, "lifetime_ps": 81, "percent_of_heat": 2.8}, {"branch": 2, "at": "q = (1/11, 0, 1/11)", "equivalent_wavevectors": 12, "frequency_cm-1": 43, "speed_km_per_s": 4.5, "lifetime_ps": 32, "percent_of_heat": 2.2}, {"branch": 2, "at": "q = (2/11, 1/11, 1/11)", "equivalent_wavevectors": 24, "frequency_cm-1": 85, "speed_km_per_s": 4.5, "lifetime_ps": 16, "percent_of_heat": 1.5}, {"branch": 2, "at": "q = (1/11, 0, 0)", "equivalent_wavevectors": 6, "frequency_cm-1": 36, "speed_km_per_s": 4.9, "lifetime_ps": 31, "percent_of_heat": 1.5}], "heat_capacity_weighted_anharmonic_linewidth_percent_of_frequency": 1.6, "cubic_forces_at_classical_thermal_displacements_percent_of_harmonic": 18, "four_phonon_percent_of_heat_carrying_phonons_scattering": 4, "tunnelling_percent_of_conductivity": 2}, "structure": {"cell": {"a": 4.77, "c": 4.45}, "sites": [["Te", "2c", "1/3", "2/3", 0.25], ["O", "6g", 0.3395, 0, 0]], "relaxed_in": "r²SCAN", "starting_structure": "a calculated one from the Open Quantum Materials Database"}, "ground_state": {"method": "r²SCAN", "program": "dft", "energy_above_hull_meV_per_atom": 76, "magnetic_order": "none"}, "notes_on_the_results": {"notes": ["The conductivity would be 5% higher without four-phonon scattering, and 1% lower in the relaxation-time approximation.", "Our own correction for the longest sound waves, which phono3py's mesh samples poorly, gives 10% of the conductivity.", "The grains' walls are taken to scatter every phonon. The conductivity in grains includes 0.39 W/(m K) of tunnelling, which was calculated again with the walls' scattering added to the modes' widths. The values by axis within one grain include tunnelling.", "By the fitted force constants, the lowest optical mode at Γ is 220 cm⁻¹, with 81% of its kinetic energy on O and 19% on Te; and the lowest mode of the waves that double the cell, at M, is 93 cm⁻¹, moving the atoms mostly perpendicular to c, with 82% of its kinetic energy on Te and 18% on O. A mode can be low because its atoms are heavy, so these shares needn't show which atom is held most loosely.", "A separate calculation of its harmonic spectrum, by frozen waves, found no imaginary mode at its own wavevectors.", "The remaining notes are on the crystal's structure and ground state.", "The crystal lies 76 meV per atom above another structure of this formula, a measured one (COD 7035629) in space group R-3c.", "At its size, the gap in r²SCAN is typically 20 to 40% too narrow, by our tests, and can be under half the real one."]}, "run_times": {"this_property": ["Drawing of randomly displaced supercells: 1 s on 4 vCPUs (Intel Xeon).", "r²SCAN single point, 104 runs: from 9 s (24 atoms, 24 k-points) to 33 s (40 atoms, 16 k-points) on 4 vCPUs (Intel Xeon), summing to 36 min.", "r²SCAN single point, 8 runs: from 8 s (24 atoms, 60 k-points) to 12 s (40 atoms, 18 k-points) on 16 vCPUs (Intel Xeon), summing to 80 s.", "r²SCAN DFPT permittivity and Born charges with their ground state (8 atoms, 7×7×7 k-mesh, further k-points of its own for the field's response): 22 s on 16 vCPUs (Intel Xeon).", "phono3py and FourPhonon, phonon Boltzmann transport with three-phonon scattering and randomly sampled four-phonon processes, after a fit of force constants to given forces (8 atoms, 1,331 three-phonon q-points): 1.9 min on 16 vCPUs (Intel Xeon).", "Together these used 3.3 vCPU-hours."]}}